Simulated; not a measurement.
{"formula": "Li2ZnSnSe4", "space_group": "Pc", "property": "the gap and the moments in HISS, a hybrid with two range separations", "method": {"name": "a middle-range hybrid, starting from the crystal as relaxed in r²SCAN", "program": "dft", "run_in": "HISS", "in_general": "HISS has exact exchange only at middle range (Lucero et al., 2012). Spin–orbit coupling and zero-point motion are left out. Allowing for those, in our tests it usually beat HSE06 in main-group semiconductors above 1.5 eV (tetrahedral ones mostly within 0.3), copper and silver halides, and wide-gap ionic crystals, though there it stays too narrow. Narrower gaps were too wide, and transition-metal oxides' by up to 3 eV. The DFT code gives the levels and the moments, and our own scripts find the band edges among them.", "caveats": ["The authors of HISS fitted its three parameters partly to the band gaps of a small set of solids, and this crystal may have been among them."]}, "notes": ["The DFT code calculated the crystal as relaxed in r²SCAN, with no atom moved, in HISS, which has exact exchange only at middle range, on PBE: at most 36%, where two electrons are 0.8 Å apart, and none where they meet or are far apart."], "values": {"band_gap_by_HISS_in_eV": 2.96, "excess_of_the_least_direct_gap_over_the_band_gap_by_HISS_in_eV": 0}, "structure": {"cell": {"a": 6.732, "b": 7.068, "c": 10.738, "beta": 128.78}, "sites": [["Li", "2a", 0, 0.1598, 0], ["Li", "2a", 0.2534, 0.335, 0.755], ["Zn", "2a", 0.7475, 0.3249, 0.2509], ["Sn", "2a", 0.4995, 0.1729, 0.5028], ["Se", "2a", 0.1166, 0.1822, 0.4982], ["Se", "2a", 0.382, 0.3277, 0.2515], ["Se", "2a", 0.6275, 0.1673, 0.0086], ["Se", "2a", 0.8689, 0.3455, 0.7507]], "relaxed_in": "r²SCAN", "starting_structure": "a measured one from the Crystallography Open Database"}, "notes_on_the_results": {"notes": ["Band gap (HISS): 2.96 eV, direct, at Γ. r²SCAN's own gap is 2.07 eV, and direct."]}, "run_times": {"this_calculation": ["HISS single point with band energies (16 atoms, 36 k-points, bands at 7 k-points): 4.5 min on 16 vCPUs (AMD EPYC)."]}}